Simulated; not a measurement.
{"formula": "Zr6AlSn", "space_group": "P4/mmm", "property": "electric field gradients and quadrupole couplings", "method": {"name": "r²SCAN", "program": "dft", "known_error": "In our tests on 74 crystals, 83 quadrupole couplings of various elements lay typically 10% from the measured ones, and within 25% four times in five, though small ones can be far off."}, "notes": ["The gradients are for atoms at rest. Vzz is the tensor's principal value of largest size. A coupling is the size of eQVzz/h, for the isotope's tabulated quadrupole moment Q (Stone, IAEA, INDC(NDS)-0833, 2021). A site's number counts its element's sites in the structure's order.", "Spin–orbit coupling is left out, which can move the gradients at and beside Sn. In our tests it moved some heavy elements' by next to nothing, and Bi's in Bi₂Se₃ by over half."], "caution": "Some of these results are doubtful; see the notes after them.", "structure": {"cell": {"a": 4.374, "c": 9.032}, "sites": [["Zr", "1a", 0, 0, 0], ["Zr", "1b", 0, 0, 0.5], ["Zr", "4i", 0, 0.5, 0.2406], ["Al", "1c", 0.5, 0.5, 0], ["Sn", "1d", 0.5, 0.5, 0.5]], "relaxed_in": "r²SCAN", "starting_structure": "a guess, made by putting other elements into another crystal's structure, and relaxing or resizing it with learned potentials"}, "values": {"sites": {"Zr1": {"Vzz_1e21_V_per_m2": 1.33, "asymmetry": 0.0, "isotope": "91Zr", "quadrupole_coupling_size_MHz": 5.66, "highest_NQR_line_MHz": 1.7}, "Zr2": {"Vzz_1e21_V_per_m2": -9.31, "asymmetry": 0.0, "isotope": "91Zr", "quadrupole_coupling_size_MHz": 39.6, "highest_NQR_line_MHz": 11.9}, "Zr3": {"Vzz_1e21_V_per_m2": 2.3, "asymmetry": 0.95, "isotope": "91Zr", "quadrupole_coupling_size_MHz": 9.79, "highest_NQR_line_MHz": 2.61}, "Al": {"Vzz_1e21_V_per_m2": -0.38, "asymmetry": 0.0, "Vzz_axis": "along c", "isotope": "27Al", "quadrupole_coupling_size_MHz": 1.36, "highest_NQR_line_MHz": 0.409}, "Sn": {"Vzz_1e21_V_per_m2": -1.21, "asymmetry": 0.0}}}, "ground_state": {"method": "r²SCAN", "program": "dft", "energy_above_hull_meV_per_atom": 25, "magnetic_order": "none"}, "notes_on_the_results": {"notes": ["By Löwdin's projections, Al's p orbital along the axis of Vzz holds 0.89 electrons, and the two across it 0.85 each on average. These counts move charge from anions to cations, so they compare only between sites with like neighbours, and to about 0.03 electron. In our tests an imbalance of under 0.2 electron followed the gradient poorly.", "At Zr1, Zr2, Zr3 and Sn, a coarser mesh of k-points may change the gradient by up to a quarter, or by 0.04 × 10²¹ V/m² where it is small.", "Where the asymmetry is near 1, Vzz's sign and axis say little.", "The remaining notes are on the crystal's structure and ground state.", "Learned potentials relaxed some other structures of this formula and put them higher, and DFT didn't calculate them, so one may still be lower."]}, "run_times": {"this_property": ["r²SCAN single point with electric field gradients (8 atoms, 2,366 k-points): 9 s on 16 vCPUs (AMD EPYC).", "r²SCAN single point with electric field gradients (8 atoms, 1,152 k-points): 19 s on 4 vCPUs (AMD EPYC).", "r²SCAN single point (8 atoms, 512 k-points): 15 s on 4 vCPUs (AMD EPYC).", "Together these used 4.7 vCPU-minutes."]}}